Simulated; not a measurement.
{"step": "Rh(C2H4)2* → Rh(C2H4)* + C2H4*", "face": "Rh(100)", "about": "Part of a network of reactions for the thermal atomic layer deposition of Rh on itself. The slab was cut from the crystal at rev-vdW-DF2's lattice (a = 3.811 Å), and is 7.6 Å thick, with its lowest 60% of atoms held. In rev-vdW-DF2 its surface energy is 14% above that of the lowest face that was tried, (111). In rev-vdW-DF2's tests of this slab with Cl, CO and an adatom, a finer k-mesh than the energies' moved an energy of adsorption by up to 0.01 eV (0.6%), a wider cell (where the site was the same) by 0.007 eV (0.4%), and more held layers by 0.02 eV (1.1%), where the percentages are of those energies' mean size.", "method": "Plane-wave PAW DFT in our DFT code. rev-vdW-DF2 made the structures and vibrations, from starts that learned potentials proposed, and r²SCAN+rVV10, optB88-vdW and RPBE are single points on those structures. optB88-vdW is close kin to rev-vdW-DF2, so their agreement shows little, and RPBE has no dispersion, so it binds large fragments too weakly. A star marks what is adsorbed. Each fragment is alone in its cell on a clean face, where a film that grows is crowded and rough. Energies are electronic, with no zero-point energy unless they say so. The slab is Rh80, with its lowest 48 atoms held, in a cell of 1.16 nm² by 25 Å, with a dipole correction. Its k-mesh is 2×2 shifted for structures and 3×3 for energies, which are extrapolated from a Gaussian smearing of 0.2 eV. Each energy had a search for lower electronic states. rev-vdW-DF2's also tested for a magnet, and the other methods have spin only where it found one. Wavenumbers are with the slab held still, so by the reduced mass the stretch of a bond to one of its atoms is too low, by up to about half where that atom is much the lighter. Reactants and products are each at their lowest found, and apart, from runs that aren't among those timed here. Atoms count as bonded within 1.22 times the sum of their covalent radii plus 0.1 Å, and hollows of different stacking aren't told apart.", "search": "The learned potential PET-MAD began 64 scans, and refined the lowest, which it also tried at 24 other places. Another learned potential climbed from 32 copies of the lowest tops. DFT tried 1 of the lowest paths, and a lower one may exist. Moves between sites and conformers are taken to be faster than the step. One calculator jumped between all these structures, which is the likely cause of any warning on its trajectory's energy.", "known_errors": ["Against 15 barriers of small molecules on Ru, Rh, Ir and NiAl, derived from measurements (three are those of functionals that match molecular beams, one of them RPBE), the mean absolute error was 0.41 eV (46% of the mean size) in rev-vdW-DF2, 0.50 (55%) in r²SCAN+rVV10, 0.35 (39%) in optB88-vdW and 0.16 (18%) in RPBE. On average rev-vdW-DF2 put the 7 from the gas 0.56 eV (77%) too low, the 5 splittings on the surface 0.29 eV (31%) too low and the 3 recombinations 0.28 eV (22%) too high. In rev-vdW-DF2, 29 differences between them of over 0.2 eV (0.87 on average) were 58% off, and 86% had the right sign. So rev-vdW-DF2 missed our pass mark (0.2 eV and 25%, with differences under 50% off and 85% right in sign). RPBE met it. Trends between faces are barely tested. No measured case had a halogen, a precursor or a large ligand, or was on Mo or a silicide.", "In all 26 whole reactions that were checked against tabulated enthalpies (of metal halides, carbonyls and RuO₄), all four methods put the way from the gaseous precursor to the film too far uphill, by a mean 1.6 to 1.9 eV a molecule (47% to 57% of the mean size). Their spread doesn't show this error, and how it's shared among the steps is unknown.", "A random 162 steps were searched again on PET-MAD alone, about three times as hard and from another seed. In rev-vdW-DF2 its top was over 0.1 eV lower (about 14% of a typical barrier) in 24, and that much higher in 11. Only 10 of the lower ones were converged saddles that lead to the products, and those were at most 0.5 eV lower.", "As a test of the program alone, VASP made r²SCAN+rVV10 single points on the same structures for 1099 steps of smaller fragments without spin. Its barriers differed from our DFT code's by a mean 0.004 eV (0.6% of their mean size), and by at most 0.03."], "outcome": "The top is a saddle that was converged on DFT's forces, with a negative curvature along its mode. DFT relaxations from its two sides gave the structures before and after it. Those could stop at 0.05 eV/Å, so either may be a shelf and no true minimum.", "top_above_the_reactants_eV": {"rev-vdW-DF2": 0.25, "r²SCAN+rVV10": 0.28, "optB88-vdW": 0.21, "RPBE": 0.17, "range": "0.11 eV, 48% of their mean size (0.07 eV without RPBE)"}, "reaction_energy_eV": {"rev-vdW-DF2": -0.01, "r²SCAN+rVV10": 0.04, "optB88-vdW": -0.06, "RPBE": -0.17, "range": "0.21 eV, of values near zero (0.10 eV without RPBE)", "signs": "differ"}, "rates": {"about": "By transition-state theory, at kT/h over the highest in free energy of the top and the two sides, with no tunnelling, diffusion or count of equivalent paths. Where two fragments meet, a constant is per site, and is to be multiplied by both coverages. The adsorbate's atoms vibrate harmonically on a rigid slab, with imaginary modes and those under 50 cm⁻¹ raised to that, which understates the entropy of what is loosely bound.", "°C": [200, 300, 400], "forward": {"rev-vdW-DF2_zero_point_change_to_the_top_eV": -0.01, "rev-vdW-DF2_prefactor_over_the_top_at_300_°C_per_s": "1.7e+13", "log10_rate_constant_per_s": {"rev-vdW-DF2": [10.6, 11.1, 11.4], "r²SCAN+rVV10": [10.3, 10.8, 11.2], "optB88-vdW": [11.0, 11.4, 11.7], "RPBE": [11.4, 11.8, 12.0], "range": [1.1, 1.0, 0.8], "range_without_RPBE": [0.7, 0.6, 0.5]}}, "backward": {"rev-vdW-DF2_zero_point_change_to_the_top_eV": -0.02, "rev-vdW-DF2_prefactor_over_the_top_at_300_°C_per_s": "4.8e+12", "log10_rate_constant_per_s": {"rev-vdW-DF2": [10.1, 10.5, 10.9], "r²SCAN+rVV10": [10.4, 10.8, 11.1], "optB88-vdW": [10.0, 10.5, 10.8], "RPBE": [9.2, 9.9, 10.3], "range": [1.2, 0.9, 0.8], "range_without_RPBE": [0.4, 0.3, 0.3]}}}, "in_rev-vdW-DF2": {"apart": {"Rh(C2H4)2*": "Rh to 4 Rh; C to 1 Rh (×2)", "Rh(C2H4)*": "Rh to 4 Rh", "C2H4*": "C to 1 Rh (×2)"}, "along_the_path": {"before": {"eV_against_the_top_on_the_structures_mesh": -0.24, "parting_Rh1–C11_Å": 2.48, "bonded": "Rh to 4 Rh; C to 1 Rh (×2)"}, "top": {"eV_against_the_top_on_the_structures_mesh": 0.0, "parting_Rh1–C11_Å": 3.14, "bonded": "Rh to 4 Rh; C to 1 Rh; C to 2 Rh"}, "after": {"eV_against_the_top_on_the_structures_mesh": -0.2, "parting_Rh1–C11_Å": 4.84, "bonded": "Rh to 4 Rh; C to 2 Rh (×2); H to 1 Rh"}}, "at_the_top": {"bonds_to_the_slab_Å": {"Rh1–Rh(s)": [2.54, 2.56, 2.6, 2.62], "C8–Rh(s)": [2.1], "C11–Rh(s)": [2.38, 2.39]}, "own_bonds_Å": {"Rh1–C2": 2.11, "Rh1–C5": 2.18, "C2–C5": 1.41, "C8–C11": 1.44}, "bader_charge_e": -0.07, "bader_charges_e": {"Rh1": 0.11, "C2": -0.12, "C5": -0.1, "C8": -0.1, "C11": -0.17}, "work_function_eV": {"clean": 5.37, "with_it": 4.57}, "d_band_centre_of_the_bonded_atoms_when_clean_eV": -1.69, "largest_move_of_a_slab_atom_Å": 0.1, "wavenumbers_cm-1": "88i 35 55 73 85 114 124 137 150 264 361 416 420 576 579 754 786 844 851 875 902 920 931 1117 1177 1179 1205 1340 1402 1415 1475 2736 2983 3000 3018 3024 3063 3075 3104", "structure_Å": "Rh1 0.00 0.00 1.75; C2 0.53 -0.29 3.78; H3 0.44 0.68 4.28; H4 -0.11 -1.09 4.18; C5 1.67 -0.60 3.02; H6 2.48 0.12 2.90; H7 1.95 -1.65 2.84; C8 -4.13 1.34 2.19; H9 -4.74 2.17 2.56; H10 -4.47 0.34 2.50; C11 -2.71 1.55 2.05; H12 -2.08 0.69 2.37; H13 -2.33 2.54 2.32; Rh(s) -1.37 -1.30 0.05; Rh(s) -1.38 1.47 0.08; Rh(s) 1.37 -1.32 0.03; Rh(s) 1.33 1.44 0.05; Rh(s) -4.08 1.42 0.10"}}, "run_times": ["a search for a fragment's poses with the learned potential PET-MAD (93 atoms): 1,023 s on 16 vCPUs (AMD EPYC).", "a search for a step's saddles with the learned potential PET-MAD (93 atoms): 6,953 s on 16 vCPUs (Intel Xeon).", "rev-vdW-DF2 search for a saddle and its ends in our DFT code, with the learned potential PET-MAD choosing the steps (93 atoms): 1,028 s on 16 vCPUs (Intel Xeon).", "rev-vdW-DF2 relaxation of a slab in our DFT code (80 atoms): 67 s on 16 vCPUs (Intel Xeon).", "rev-vdW-DF2 single point on a slab in our DFT code, with a search for lower electronic states, 3 runs (80 to 93 atoms): 36 to 816 s each on 16 vCPUs (AMD EPYC).", "r²SCAN+rVV10 single point on a slab in our DFT code, with a search for lower electronic states, 2 runs (80 to 93 atoms): 157 to 271 s each on 16 vCPUs (AMD EPYC, Intel Xeon).", "optB88-vdW single point on a slab in our DFT code, with a search for lower electronic states, 2 runs (80 to 93 atoms): 129 to 133 s each on 16 vCPUs (Intel Xeon).", "RPBE single point on a slab in our DFT code, with a search for lower electronic states, 2 runs (80 to 93 atoms): 51 to 153 s each on 16 vCPUs (AMD EPYC, Intel Xeon).", "searches for saddles and their ends with a learned potential, and not DFT (93 atoms): 37 s on one shared H100.", "rev-vdW-DF2 force constants of an adsorbate by finite differences in our DFT code, 3 runs (93 atoms): 451 to 590 s each on 16 vCPUs (AMD EPYC)."]}